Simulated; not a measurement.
{"formula": "YAg3S3", "space_group": "R-3", "property": "phonon spectrum", "method": {"name": "harmonic phonons by finite displacements in r²SCAN", "program": "The DFT code for the forces and phonopy 4.13 for the interpolation, with our own scripts for the force constants and sums", "known_error": "In our tests of r²SCAN on insulators without moments, the highest optical frequency at Γ, without any longitudinal shift, was typically 1.3% from the measured one (91 crystals) and the entropy at 298 K 1.2% (62), with nine in ten within about 6 and 4%, but one soft polar mode was 30% too low."}, "notes": ["The force constants are from frozen waves at 4 distinct wavevectors, on a superlattice that is at least 14 Å across.", "The LO–TO splitting is from Born charges and ε∞ found by perturbation theory with r²SCAN.", "The sums over the modes are given whether or not the crystal survives to each temperature, and leave out anharmonicity and thermal expansion.", "An instability between the calculated wavevectors could be missed, as could a weak one to a uniform strain.", "The Debye temperature is that of a Debye spectrum with the same mean frequency, and can lie far from the usual one, which rests on the sound waves.", "The dispersion's lines are in the reciprocal axes of the conventional cell, and run from Γ up to the wave that doubles the primitive cell. A point with * is interpolated, which is least sure for the lowest branches, and can make a real mode imaginary. At ζ = 0 the longitudinal modes have their shift for that direction.", "Wavevectors q are in the reciprocal axes of the conventional cell.", "The remaining notes are on the crystal's structure and ground state.", "r²SCAN puts Cu's and Ag's filled d levels too high, so such a compound's gap is typically 0.6 to 1.1 eV too narrow, and can close."], "caution": "The crystal's structure or ground state is in some doubt; see the notes after the results.", "structure": {"cell": {"a": 7.231, "c": 19.926}, "sites": [["Ag", "18f", 0.0065, 0.2448, 0.1162], ["Y", "6c", 0, 0, 0.3368], ["S", "18f", 0.0065, 0.388, 0.9207]], "relaxed_in": "r²SCAN", "starting_structure": "a calculated one from the Alexandria database"}, "values": {"has_imaginary_modes": false, "highest_frequency_cm-1": 310, "optical_frequencies_at_gamma_cm-1": [26, 26, 35, 35, 42, 43, 43, 44, 56, 56, 69, 81, 86, 88, 88, 92, 112, 118, 118, 131, 131, 157, 157, 167, 167, 169, 176, 229, 233, 233, 241, 241, 271, 271, 283, 288, 295, 295, 306], "frequencies_at_zone_boundary_cm-1": {"q = (0, 0, 3/2)": [13, 13, 29, 29, 38, 38, 39, 43, 43, 58, 59, 59, 68, 71, 72, 81, 81, 100, 106, 117, 123, 123, 129, 129, 158, 158, 168, 168, 170, 179, 237, 237, 240, 240, 276, 280, 281, 281, 287, 287, 300, 309], "q = (0, 1/2, 1)": [18, 23, 25, 27, 34, 36, 43, 45, 47, 49, 60, 67, 69, 72, 78, 83, 92, 96, 99, 102, 118, 120, 131, 145, 152, 156, 160, 167, 175, 178, 233, 237, 251, 256, 263, 264, 273, 275, 281, 297, 303, 306], "q = (1/2, 0, 1/2)": [20, 21, 25, 28, 34, 35, 40, 43, 50, 50, 59, 71, 72, 74, 74, 76, 90, 92, 98, 102, 115, 120, 130, 140, 149, 161, 163, 167, 170, 179, 221, 239, 246, 257, 259, 268, 269, 279, 289, 297, 305, 305]}, "dispersion_cm-1": {"(ζ, 0, 0)": {"ζ = 0": [0, 0, 0, 26, 26, 35, 35, 42, 43, 43, 44, 56, 58, 69, 81, 86, 88, 88, 92, 112, 118, 119, 131, 131, 157, 163, 167, 167, 169, 176, 229, 233, 241, 241, 268, 271, 283, 288, 295, 295, 301, 306], "ζ = 3/4*": [22, 26, 27, 29, 34, 36, 37, 44, 46, 52, 59, 65, 67, 76, 77, 82, 88, 91, 98, 110, 114, 122, 134, 138, 152, 160, 165, 170, 172, 178, 229, 236, 243, 248, 271, 273, 274, 283, 287, 293, 298, 308], "ζ = 3/2": [18, 23, 25, 27, 34, 36, 43, 45, 47, 49, 60, 67, 69, 72, 78, 83, 92, 96, 99, 102, 118, 120, 131, 145, 152, 156, 160, 167, 175, 178, 233, 237, 251, 256, 263, 264, 273, 275, 281, 297, 303, 306]}, "(ζ, ζ, 0)": {"ζ = 0": [0, 0, 0, 26, 26, 35, 35, 42, 43, 43, 44, 56, 58, 69, 81, 86, 88, 88, 92, 112, 118, 119, 131, 131, 157, 163, 167, 167, 169, 176, 229, 233, 241, 241, 268, 271, 283, 288, 295, 295, 301, 306], "ζ = 1/3*": [19, 24, 29, 30, 32, 35, 41, 45, 48, 49, 62, 67, 71, 73, 76, 77, 79, 90, 108, 109, 114, 126, 128, 140, 151, 156, 161, 169, 173, 178, 238, 242, 246, 251, 252, 263, 273, 276, 285, 295, 305, 309], "ζ = 1/2": [18, 23, 25, 27, 34, 36, 43, 45, 47, 49, 60, 67, 69, 72, 78, 83, 92, 96, 99, 102, 118, 120, 131, 145, 152, 156, 160, 167, 175, 178, 233, 237, 251, 256, 263, 264, 273, 275, 281, 297, 303, 306]}, "(0, 0, ζ)": {"ζ = 0": [0, 0, 0, 26, 26, 35, 35, 42, 43, 43, 56, 56, 65, 69, 81, 86, 88, 88, 109, 112, 118, 118, 131, 131, 157, 157, 167, 167, 176, 184, 233, 233, 241, 241, 271, 271, 283, 288, 292, 295, 295, 306], "ζ = 3/4*": [9, 9, 29, 29, 35, 35, 39, 43, 43, 45, 57, 57, 66, 68, 75, 84, 84, 93, 108, 113, 120, 120, 131, 131, 157, 157, 168, 168, 174, 182, 235, 235, 241, 241, 274, 274, 280, 282, 293, 293, 298, 308], "ζ = 3/2": [13, 13, 29, 29, 38, 38, 39, 43, 43, 58, 59, 59, 68, 71, 72, 81, 81, 100, 106, 117, 123, 123, 129, 129, 158, 158, 168, 168, 170, 179, 237, 237, 240, 240, 276, 280, 281, 281, 287, 287, 300, 309]}}, "density_of_states": {"bin_width_cm-1": 20, "percent_of_modes": [2, 14, 10, 11, 8, 7, 5, 6, 9, 0, 0, 4, 6, 7, 7, 4]}, "mean_frequency_cm-1": 140, "mean_frequency_by_element_cm-1": {"Ag": 66, "Y": 132, "S": 217}, "debye_temperature_of_the_mean_frequency_K": 269, "widest_gap_cm-1": 36, "branch_groups": [{"branches": 30, "range_cm-1": [0, 184], "kinetic_energy_percent": {"Ag": 58, "S": 24, "Y": 18}}, {"branches": 12, "range_cm-1": [220, 310], "kinetic_energy_percent": {"S": 90}}], "zero_point_energy_meV_per_atom": 26.1, "vibrational_free_energy_meV_per_atom": {"50 K": 24, "100 K": 17, "200 K": -11, "298 K": -50, "600 K": -212, "1000 K": -486}, "vibrational_entropy_J_per_K_mol_atoms": {"50 K": 9.3, "100 K": 19.2, "200 K": 33.2, "298 K": 42.4, "600 K": 59.3, "1000 K": 71.9}, "isochoric_heat_capacity_J_per_K_mol_atoms": {"50 K": 11.1, "100 K": 17.5, "200 K": 22.3, "298 K": 23.7, "600 K": 24.6, "1000 K": 24.8}, "isochoric_specific_heat_at_298_K_J_per_g_K": 0.326, "mean_on_site_force_constant_N_per_m": {"Ag": 42, "Y": 110, "S": 99}, "rms_displacement_along_one_axis_at_298_K_Å": {"Ag": 0.208, "Y": 0.113, "S": 0.123}, "rms_displacement_along_one_axis_at_0_K_Å": {"Ag": 0.059, "Y": 0.043, "S": 0.056}, "rms_displacement_by_axis_at_298_K_Å": {"Ag": {"c": 0.249, "perpendicular to c": 0.184}, "Y": {"c": 0.122, "perpendicular to c": 0.108}, "S": {"c": 0.134, "perpendicular to c": 0.117}}}, "ground_state": {"method": "r²SCAN", "program": "dft", "energy_above_hull_meV_per_atom": 31, "magnetic_order": "none"}, "notes_on_the_results": {"notes": ["The optical frequencies at Γ are without the shift of the longitudinal modes, which takes none above the highest.", "The zone's boundary is listed only where a wave doubles the cell. The softest mode there has 78% of its kinetic energy on Ag and 13% on S. Ag moves furthest.", "The remaining notes are on the crystal's structure and ground state.", "The crystal's relaxation moved far from the starting structure."]}, "run_times": {"this_property": ["r²SCAN single point (14 atoms, 128 k-points): 26 s on 4 vCPUs (AMD EPYC).", "r²SCAN single point, 63 runs: from 13 s (14 atoms, 128 k-points) to 67 s (28 atoms, 64 k-points) on 16 vCPUs, summing to 36 min.", "r²SCAN DFPT permittivity and Born charges with their ground state (14 atoms, 4×4×4 k-mesh, further k-points of its own for the field's response): 62 s on 16 vCPUs (AMD EPYC).", "phonopy, phonon spectrum and thermal properties from given force constants (14 atoms): 5 s on 4 vCPUs (AMD EPYC).", "phonopy, phonon density of states from given force constants (14 atoms): 3 s on 4 vCPUs (AMD EPYC).", "phonopy, phonon dispersion from given force constants (14 atoms): 1 s on 4 vCPUs (AMD EPYC).", "Together these used 10 vCPU-hours."]}}